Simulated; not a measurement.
{"formula": "Y2NpPuO8", "space_group": "Pmmm", "property": "relaxed structure and formation energy", "method": {"name": "r²SCAN", "program": "dft", "known_error": "On compounds of Pa to Cm in our tests, with or without rVV10, it missed over 50 measured formation enthalpies by 0.07 to 0.08 eV per atom and 147 volumes by 2.2% on average."}, "notes": ["A learned potential took the relaxation's first steps, and DFT finished it. No distortion of lower symmetry was looked for, except any that an order of spins or orbitals brings, so the crystal may be unstable against one.", "The values with spin–orbit coupling rest on a further run, with no atom moved and the spins started along c. All the others leave it out. With Pa to Cm we haven't tested the coupling's effect on the formation energy against measurement, and it can differ much between functionals and between programs.", "The hull is built from a list of measured and predicted phases of these elements, in the same method. Most of those were relaxed by a learned potential and then loosely by DFT, which in a few left the potential's cell as it was.", "In our tests the cohesive energies of 22 transition metals missed by 0.4 eV per atom on average, and a compound carries its elements' errors in proportion.", "In our tests the cohesive energies of Th to Cm missed by up to 1 eV per atom.", "The density takes Pu's mass number as 244.", "A label such as O1 counts that element's sites, in the structure's order.", "Our list of phases has no other structure of this formula, so none was compared.", "A partly filled 5f shell has several states in r²SCAN, and a calculation can end in one that is up to 0.1 eV per atom above the lowest, with another gap and another ranking of the magnetic orders.", "The moments on neptunium and plutonium are the spins alone, without the orbital moment, which opposes the spin and is usually as large or larger. The real moments on neptunium and plutonium, and their order, may be quite different, or they may vanish.", "Neptunium and plutonium have no stable isotopes, so this crystal is radioactive.", "Its two gaps alone don't show whether spin–orbit coupling has inverted the bands.", "With spin–orbit coupling a gap in r²SCAN is usually too narrow, unless the bands are inverted, so it needn't be nearer the real one than the gap without.", "r²SCAN can choose the wrong magnetic order, or give one to a crystal that really has none."], "caution": "Some of these results are doubtful; see the notes after them.", "values": {"formation_energy_eV_per_atom": -3.553, "energy_above_hull_meV_per_atom": 26, "cohesive_energy_eV_per_atom": 6.77, "band_gap_eV": 0.2, "gap_is_direct": false, "least_direct_gap_eV": 0.38, "density_g_per_cm3": 8.67, "volume_Å3_per_atom": 12.56, "magnetic_order": "ferromagnetic", "kind_of_order_is_decided_in_this_method": false, "net_moment_μB_per_formula_unit": 5.0, "formation_energy_with_spin_orbit_eV_per_atom": -3.582, "band_gap_with_spin_orbit_eV": 0.05, "dimensions_of_bonding": 3, "is_polar": false, "nearest_neighbours_Å": {"Np–O": 2.17, "Pu–O": 2.3, "Y–O": 2.31}, "neighbours": {"Y": "8 O (2 at 2.31, 2 at 2.34 and 4 at 2.36 Å) [YO₈ cube]", "Np": "8 O (4 at 2.17 and 4 at 2.26 Å) [NpO₈ cube]", "Pu": "8 O (4 at 2.30 and 4 at 2.34 Å) [PuO₈ cube]", "O1": "2 Np at 2.26 Å and 2 Y at 2.34 Å", "O2": "2 Pu at 2.30 Å and 2 Y at 2.31 Å", "O3": "1 Np at 2.17 Å, 1 Pu at 2.34 Å and 2 Y at 2.36 Å"}, "shortest_distances_of_other_pairs_Å": {"Y–Y": 3.72, "Np–Pu": 3.73, "Y–Np": 3.76, "Y–Pu": 3.77, "Np–Np": 3.8, "Pu–Pu": 3.8}, "lowest_mixture_of_other_formulas": [{"formula": "YNpO4", "space_group": "R-3m", "share_of_atoms": 0.5, "formation_energy_eV_per_atom": -3.639, "structure_is_from": "Alexandria"}, {"formula": "YPuO4", "space_group": "R-3m", "share_of_atoms": 0.5, "formation_energy_eV_per_atom": -3.519, "structure_is_from": "OQMD"}], "energy_above_that_mixture_meV_per_atom": 26}, "structure": {"cell": {"a": 3.797, "b": 5.327, "c": 7.452}, "sites": [["Y", "2q", 0, 0, 0.2494], ["Np", "1f", 0.5, 0.5, 0], ["Pu", "1h", 0.5, 0.5, 0.5], ["O", "2m", 0, 0.2683, 0], ["O", "2n", 0, 0.2558, 0.5], ["O", "4v", 0.5, 0.2614, 0.2357]], "relaxed_in": "r²SCAN", "before_relaxation": {"source": "a calculated one from the Alexandria database", "space_group": "Pmmm", "cell": {"a": 3.786, "b": 5.36, "c": 7.542}, "sites": [["Y", "2q", 0, 0, 0.2496], ["Np", "1f", 0.5, 0.5, 0], ["Pu", "1h", 0.5, 0.5, 0.5], ["O", "2m", 0, 0.2663, 0], ["O", "2n", 0, 0.2589, 0.5], ["O", "4v", 0.5, 0.2629, 0.2407]]}}, "notes_on_the_results": {"notes": ["Through its 8 O, Y shares edges with 4 Y, 4 Np and 4 Pu. Through its 8 O, Np shares edges with 8 Y, 2 Np and 2 Pu. Through its 8 O, Pu shares edges with 8 Y, 2 Np and 2 Pu.", "The formation energy is relative to hcp Y (ferromagnetic in r²SCAN, unlike the real metal; the moments lower that metal by about 40 meV per Y atom), α-Np, distorted δ-Pu (not its usual form, antiferromagnetic in r²SCAN, unlike the real metal) and O₂ molecules.", "The magnetic order is undecided, since the lowest states are too close to rank with confidence.", "The gap depends on the order: in r²SCAN and on the same k-points, another state, with opposed spins and no net moment, has a gap that is 0.06 eV wider.", "The band gap is indirect, from the zone-boundary point k = (0, 0.5, 0.5) to a point near k = (0.33, 0, 0). Both edges of the gap belong to the majority spin. The least direct gap within one spin lies at the zone-boundary point k = (0, 0, 0.5). r²SCAN puts the filled 5f levels of neptunium and plutonium too high and the empty ones too low, so the real gap may be much wider than r²SCAN's, as it was by 1.5 to 2 eV in our tests of three dioxides. Here k is in the reciprocal axes of the conventional cell."]}, "run_times": {"relaxation_and_ground_state": ["The learned potential PET-OMat, first guess at the structure, which DFT may not use (12 atoms): 9 s on 4 vCPUs (AMD EPYC).", "r²SCAN single point, 15 runs (spin-polarised): from 46 s (12 atoms, 72 k-points) to 3.3 min (12 atoms, 240 k-points) on 4 vCPUs (Intel Xeon), summing to 26 min.", "r²SCAN single point, 23 runs (spin-polarised): from 15 s (24 atoms, 72 k-points, light settings) to 5.0 min (12 atoms, 560 k-points) on 16 vCPUs (Intel Xeon), summing to 43 min.", "r²SCAN relaxation, 6 runs (12 atoms, spin-polarised): from 64 s (120 k-points, 7 steps) to 15 min (560 k-points, 7 steps) on 16 vCPUs (Intel Xeon), summing to 31 min.", "r²SCAN single point with band energies, 2 runs (12 atoms, 240 k-points, spin-polarised): 40 s (bands at 164 k-points) and 40 s (bands at 32 k-points) on 16 vCPUs (Intel Xeon).", "r²SCAN single point with band energies (12 atoms, 80 k-points, bands at 19 k-points, spin-polarised): 35 s on 4 vCPUs (Intel Xeon).", "r²SCAN+SOC single point with band energies, 2 runs (12 atoms, 80 k-points): 77 s (bands at 19 k-points) and 3.5 min (with a search for the band edges over many further k-points) on 16 vCPUs (Intel Xeon).", "Together these used 23 vCPU-hours."]}}